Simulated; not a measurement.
{"formula": "AuAsS", "space_group": "Pca2_1", "property": "Seebeck coefficient against doping and temperature", "of": {"carriers": "holes"}, "method": {"name": "Boltzmann equation at a constant relaxation time, on HSE06's bands with spin–orbit coupling, as our own script fitted them to its levels and r²SCAN's", "program": "The DFT code and BoltzTraP2 26.3.1", "known_error": "In our tests on 16 doped crystals with gaps under 1 eV in r²SCAN, it missed 66 measured coefficients by 20 μV/K in the median, and nine in ten by under 70."}, "notes": ["BoltzTraP2 interpolated the bands from 430 k-points that symmetry leaves distinct, and misses further points near the edges by about 3 meV.", "Each mass is that of one parabolic band with as many holes and the same conductivity or Seebeck coefficient. Those are of the holes alone, and count the undoped crystal's own among them.", "The values without an axis are for grains of all orientations side by side.", "While one sign of carrier conducts, the coefficient depends on how the relaxation time changes with energy, and not on its length. The second set of values has scattering in proportion to the density of states, which in doped crystals missed measurements by more, nearly always falling short, and sometimes had the wrong sign.", "The highest power factor is sought among the dopings of 10¹⁷ to 10²¹ per cm³ that give the coefficient the carriers' own sign, and leave the Fermi level within 0.5 eV of the gap.", "Doping only moves the Fermi level in the static crystal's bands, which is crude at 10²¹ per cm³. Phonon drag and polarons are left out, and whether the crystal can be so doped or so heated isn't calculated."], "caution": "Some of these results are doubtful; see the notes after them.", "values": {"net_doping_per_cm3": [1e+18, 1e+19, 1e+20, 1e+21], "seebeck_coefficient_microvolt_per_K": {"300 K": [550, 353, 170, 42], "600 K": [637, 440, 246, 77], "900 K": [325, 477, 288, 105]}, "seebeck_coefficient_with_scattering_by_density_of_states_microvolt_per_K": {"300 K": [484, 290, 125, 27], "600 K": [582, 389, 201, 53], "900 K": [16, 419, 246, 75]}, "seebeck_coefficient_by_axis_microvolt_per_K": {"a": {"300 K": [556, 359, 176, 46], "600 K": [645, 448, 253, 83], "900 K": [547, 490, 296, 112]}, "b": {"300 K": [574, 376, 182, 30], "600 K": [638, 443, 245, 53], "900 K": [13, 454, 276, 82]}, "c": {"300 K": [530, 334, 154, 40], "600 K": [620, 424, 232, 73], "900 K": [169, 459, 277, 99]}}, "conductivity_over_relaxation_time_1e18_per_ohm_m_s": {"300 K": [0.051, 0.51, 4.9, 42], "600 K": [0.047, 0.47, 4.6, 39], "900 K": [0.077, 0.43, 4.2, 36]}, "conductivity_over_relaxation_time_by_axis_1e18_per_ohm_m_s": {"a": {"300 K": [0.083, 0.83, 8.3, 77], "600 K": [0.081, 0.81, 8.1, 74], "900 K": [0.11, 0.78, 7.7, 70]}, "b": {"300 K": [0.02, 0.2, 2.1, 19], "600 K": [0.021, 0.2, 2.0, 16], "900 K": [0.046, 0.19, 1.8, 14]}, "c": {"300 K": [0.049, 0.48, 4.4, 29], "600 K": [0.039, 0.39, 3.7, 28], "900 K": [0.071, 0.34, 3.2, 26]}}, "undoped_seebeck_coefficient_microvolt_per_K": {"600 K": -79, "900 K": -35}, "undoped_seebeck_coefficient_with_scattering_by_density_of_states_microvolt_per_K": {"600 K": -485, "900 K": -288}, "undoped_seebeck_coefficient_by_axis_microvolt_per_K": {"a": {"600 K": 405, "900 K": 363}, "b": {"600 K": -422, "900 K": -349}, "c": {"600 K": -305, "900 K": -201}}, "undoped_conductivity_over_relaxation_time_1e18_per_ohm_m_s": {"600 K": 0.0024, "900 K": 0.067}, "undoped_conductivity_over_relaxation_time_by_axis_1e18_per_ohm_m_s": {"a": {"600 K": 0.0026, "900 K": 0.073}, "b": {"600 K": 0.0018, "900 K": 0.054}, "c": {"600 K": 0.0029, "900 K": 0.073}}, "undoped_carriers_of_each_sign_per_cm3": {"600 K": 2.2e+16, "900 K": 6.9e+17}, "fermi_level_below_the_valence_band_top_eV": {"300 K": [-0.1, -0.04, 0.04, 0.22], "600 K": [-0.25, -0.13, 0.0, 0.21], "900 K": [-0.41, -0.25, -0.07, 0.19]}, "conductivity_mass_in_electron_masses": {"300 K": [0.56, 0.56, 0.57, 0.67], "600 K": [0.6, 0.6, 0.61, 0.72], "900 K": [0.65, 0.66, 0.67, 0.77]}, "seebeck_mass_in_electron_masses": {"300 K": [1.5, 1.6, 1.6, 1.4], "600 K": [1.5, 1.5, 1.5, 1.3], "900 K": [1.5, 1.4, 1.4, 1.3]}, "highest_power_factor_over_relaxation_time_1e10_W_per_m_K2_s": {"300 K": 15, "600 K": 34, "900 K": 49}, "doping_at_that_power_factor_per_cm3": {"300 K": 2e+20, "600 K": 3e+20, "900 K": 4e+20}, "seebeck_coefficient_at_that_power_factor_microvolt_per_K": {"300 K": 136, "600 K": 159, "900 K": 169}, "gap_of_these_bands_eV": 0.84}, "structure": {"cell": {"a": 7.948, "b": 5.825, "c": 5.666}, "sites": [["Au", "4a", 0.0016, 0.2494, 0], ["As", "4a", 0.0988, 0.1393, 0.4011], ["S", "4a", 0.0871, 0.6406, 0.1033]], "relaxed_in": "r²SCAN+rVV10", "starting_structure": "a calculated one from the Alexandria database"}, "ground_state": {"method": "r²SCAN+rVV10", "program": "dft", "energy_above_hull_meV_per_atom": 5, "magnetic_order": "none"}, "notes_on_the_results": {"notes": ["The bands are r²SCAN's, corrected by a fit to HSE06's own levels at 38 k-points. Near the edges the fit misses a point that is left out of it by about 4 meV, on average.", "The bands have a gap of 0.84 eV, against a gap of 0.53 eV in r²SCAN with spin–orbit coupling. HSE06 was made self-consistent on a thin k-mesh, which can widen a narrow gap by about 0.05 eV.", "Within 0.3 eV of their top, the valence bands have maxima at a point near k = (0, 0.07, 0.31) (2 valleys, in one spin–orbit branch), at a point near k = (0, 0, 0.31) (2 valleys, in one spin–orbit branch, 0.01 eV lower), at a point near k = (0, 0.32, 0) (2 valleys, in one spin–orbit branch, 0.02 eV lower) and at a point near k = (0, 0.32, 0) (2 valleys, in one spin–orbit branch, 0.10 eV lower). Here k is in the reciprocal axes of the conventional cell. Valleys with a barrier of under 15 meV between them count as one. Where the coupling parts the spins, a valley that is named for a point may lie beside it.", "The undoped crystal's own electrons and holes change the coefficient by 10 μV/K or more up to 10¹⁸ per cm³ at 900 K, and the second set's often at heavier doping and lower temperature too. Those values hang on the gap, and on giving electrons and holes the same relaxation time.", "The undoped values hang on the gap, and the coefficient above all on the assumption that electrons and holes have the same relaxation time. At 600 K they hold only for a perfect crystal, since a real one's defects can outnumber so few carriers. At 300 K the gap is too wide for the sums to give them.", "The remaining notes are on the crystal's structure and ground state.", "At its size, the gap in r²SCAN+rVV10 is typically 20 to 40% too narrow, by our tests, and can be under half the real one."]}, "run_times": {"this_property": ["r²SCAN single point, 2 runs (12 atoms): 13 s (36 k-points) and 23 s (150 k-points) on 4 vCPUs (AMD EPYC).", "r²SCAN single point with band energies (12 atoms, 96 k-points, bands at 116 k-points): 12 s on 16 vCPUs (AMD EPYC).", "r²SCAN single point with band energies, 5 runs (12 atoms, 96 k-points): from 18 s (bands at 10 k-points) to 25 s (bands at 22 k-points) on 4 vCPUs (AMD EPYC), summing to 99 s.", "r²SCAN+SOC single point with band energies, 9 runs (12 atoms, 72 k-points): from 19 s (bands at 7 k-points) to 54 s (bands at 84 k-points) on 16 vCPUs (AMD EPYC), summing to 5.4 min.", "Gaussian-process model of a hybrid's correction to the bands, 3 runs: 2 s each on 4 vCPUs (AMD EPYC), summing to 6 s.", "HSE06+SOC single point with band energies, 4 runs (12 atoms, 3×3×3 k-mesh, light settings): from 92 s (bands at 9 k-points) to 2.0 min (bands at 6 k-points) on 32 vCPUs (AMD EPYC), summing to 6.7 min.", "BoltzTraP2, band interpolation and Boltzmann transport (12 atoms, 16 bands, 430 irreducible k-points): 6 s on 4 vCPUs (AMD EPYC).", "BoltzTraP2, band interpolation and search for valleys (12 atoms, 16 bands, 430 irreducible k-points): 3 s on 4 vCPUs (AMD EPYC).", "Together these used 5.2 vCPU-hours."]}}